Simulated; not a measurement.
{"formula": "La2Pd4AuP3", "space_group": "P-4m2", "property": "optical response and colour of a metal", "method": {"name": "r²SCAN", "program": "dft", "known_error": "In our tests on 21 metals, its reflectance near 633 nm missed the measured one by 4 percentage points in the median, but by 19 to 28 in copper, TiN and AuAl₂, and in an earlier test by 38 in VN."}, "notes": ["The spectrum is that of independent particles, without local fields or spin–orbit coupling. The free electrons' damping isn't calculated, but taken as 0.1 eV. The transitions between bands are smeared by 0.1 eV, and their lifetimes, which would smooth peaks and dips, are left out.", "A reflectance is a flat surface's at normal incidence, and the colour is that of its mirror reflection in daylight. They and ε are means over polarisations. The film is free-standing and has that mean ε, and the sunlight is AM1.5G. The sphere is far smaller than the wavelength, and a value for a range is a mean over photon energy. The dip is the lowest clear local minimum from 390 to 750 nm, and its place is only rough.", "r²SCAN misplaces the f levels of La, so the transitions from or to them are unreliable.", "The lowest plasmon is taken as the first energy at which ε₁ rises through zero with an ε₂ under 2, or under 5 if that zero is sharp. The strongest peak of energy loss can lie far higher. Over 8 eV ε₁ often grazes zero, so the plasmon can be many eV wide, and another zero could have counted. Its energy hasn't been tested against measurement."], "structure": {"cell": {"a": 4.275, "c": 10.227}, "sites": [["La", "2g", 0, 0.5, 0.2457], ["Pd", "1a", 0, 0, 0], ["Pd", "1b", 0.5, 0.5, 0], ["Pd", "2g", 0, 0.5, 0.6477], ["Au", "1c", 0.5, 0.5, 0.5], ["P", "1d", 0, 0, 0.5], ["P", "2g", 0, 0.5, 0.8745]], "relaxed_in": "r²SCAN", "starting_structure": "a calculated one from the Alexandria database"}, "values": {"unscreened_plasma_energy_of_free_electrons_eV": 3.58, "least_unscreened_plasma_energy_over_polarisations_eV": 2.46, "polarisation_of_plasmon_and_onset": "across c", "lowest_plasmon_eV": 13.56, "interband_onset_eV": null, "reflectance_percent": {"450 nm": 44, "550 nm": 42, "633 nm": 42, "650 nm": 43}, "permittivity_at_633_nm": {"ε1": 2.7, "ε2": 12}, "dip_in_reflectance": {"wavelength_nm": 610, "reflectance_percent": 41}, "interband_ε2": {"0.5 eV": 58, "0.75 eV": 27, "1 eV": 22, "1.25 eV": 19, "1.5 eV": 18, "2 eV": 11, "3 eV": 11, "5 eV": 7.7}, "colour_CIELAB": {"L*": 71, "a*": -1, "b*": -3, "C*": 3}, "sunlight_absorbed_by_an_opaque_piece_percent": 49, "daylight_through_a_10_nm_film_percent": 33, "width_of_hyperbolic_range_eV": 0.0, "absorption_of_a_small_sphere_in_water_um2_per_um3": {"400 to 700 nm": 17, "700 to 1350 nm": 7.8}, "mean_interband_ε2_from_800_to_2500_nm": 25}, "ground_state": {"method": "r²SCAN", "program": "dft", "energy_above_hull_meV_per_atom": 133, "magnetic_order": "none"}, "notes_on_the_results": {"notes": ["The free electrons' plasma energy is 3.58 eV (4.0 across c and 2.5 along c). The plasmon is given for light polarised across c, where the crystal conducts best. That polarisation's ε₁ first rises through zero at 1.19 eV, but with an ε₂ of 18 that is too damped to count as a plasmon. The lowest zero that is sharp, or has little loss, is the plasmon at 13.56 eV.", "Up to 8 eV, the mean ε₂ of the transitions between bands has a local peak of 15 at 2.5 eV. For light polarised across c, the ε₂ of the transitions between bands is already over 1 at 0.3 eV, the lowest energy that is looked at, so no onset is given. A clear window, in which it stays under 1 just above the plasmon, is looked for only where the plasmon lies under 5 eV.", "The absorption of a small sphere of it in water has no strong, clear peak between 0.5 and 5 eV, but rises to 48 μm² per μm³ by 5 eV. The sphere's plasmon needs ε₁ near −3.5 and a small ε₂.", "From 1.66 eV to 1.96 eV, ε₁ is negative for one polarisation and positive for another, and that is the widest of several such stretches. But to count as hyperbolic it has to be larger in size than ε₂ in both, and no such range is 0.05 eV wide. Within that stretch it comes nearest at 1.80 eV, where ε is 2.6 + 13i across c and −2.2 + 11i along c."]}, "run_times": {"this_property": ["r²SCAN single point with independent-particle optics (10 atoms, 294 k-points, 147-point k-mesh for the optics, 165 bands, k·p interpolation between the k-points): 2.3 min on 4 vCPUs (Intel Xeon)."]}}